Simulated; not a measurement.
{"formula": "AgOCN", "space_group": "P2_1/m", "property": "Seebeck coefficient against doping and temperature", "of": {"carriers": "electrons"}, "method": {"name": "Boltzmann equation at a constant relaxation time, on HSE06's bands with spin–orbit coupling, as our own script fitted them to its levels and r²SCAN's", "program": "The DFT code and BoltzTraP2 26.3.1", "known_error": "In our only tests with gaps over 1 eV in r²SCAN, on three oxides and TiCoSb, whose gaps reach 2.2 eV, it fell short of all 14 measured coefficients, typically by a third."}, "notes": ["BoltzTraP2 interpolated the bands from 358 k-points that symmetry leaves distinct, and misses further points near the edges by about 1 meV.", "Each mass is that of one parabolic band with as many electrons and the same conductivity or Seebeck coefficient.", "The values without an axis are for grains of all orientations side by side. In so low a symmetry the axes are the conductivity's principal ones, which are found anew at each doping and temperature.", "While one sign of carrier conducts, the coefficient depends on how the relaxation time changes with energy, and not on its length. The second set of values has scattering in proportion to the density of states, which in doped crystals missed measurements by more, nearly always falling short, and sometimes had the wrong sign.", "Doping only moves the Fermi level in the static crystal's bands, which is crude at 10²¹ per cm³. Phonon drag and polarons are left out, and whether the crystal can be so doped or so heated isn't calculated.", "The remaining notes are on the crystal's structure and ground state.", "r²SCAN+rVV10 puts Cu's and Ag's filled d levels too high, so such a compound's gap is typically 0.6 to 1.1 eV too narrow, and can close."], "caution": "The crystal's structure or ground state is in some doubt; see the notes after the results.", "values": {"net_doping_per_cm3": [1e+18, 1e+19, 1e+20, 1e+21], "seebeck_coefficient_microvolt_per_K": {"300 K": [-585, -388, -203, -79], "600 K": [-697, -499, -306, -139], "900 K": [-759, -561, -365, -183]}, "seebeck_coefficient_with_scattering_by_density_of_states_microvolt_per_K": {"300 K": [-518, -322, -142, -49], "600 K": [-624, -426, -236, -96], "900 K": [-692, -494, -300, -137]}, "seebeck_coefficient_by_axis_microvolt_per_K": {"best conducting": {"300 K": [-594, -397, -213, -83], "600 K": [-708, -510, -316, -144], "900 K": [-767, -569, -372, -187]}, "second": {"300 K": [-585, -388, -201, -67], "600 K": [-683, -485, -290, -119], "900 K": [-737, -539, -342, -159]}, "third": {"300 K": [-550, -353, -166, -75], "600 K": [-666, -469, -279, -151], "900 K": [-756, -558, -365, -202]}}, "conductivity_over_relaxation_time_1e18_per_ohm_m_s": {"300 K": [0.017, 0.17, 1.7, 16], "600 K": [0.016, 0.16, 1.6, 16], "900 K": [0.016, 0.16, 1.6, 16]}, "conductivity_over_relaxation_time_by_axis_1e18_per_ohm_m_s": {"best conducting": {"300 K": [0.03, 0.3, 3.0, 33], "600 K": [0.032, 0.32, 3.2, 34], "900 K": [0.033, 0.33, 3.3, 34]}, "second": {"300 K": [0.013, 0.13, 1.3, 11], "600 K": [0.012, 0.12, 1.2, 11], "900 K": [0.011, 0.11, 1.1, 9.9]}, "third": {"300 K": [0.0077, 0.076, 0.69, 3.8], "600 K": [0.0056, 0.056, 0.53, 4.4], "900 K": [0.0051, 0.051, 0.51, 4.9]}}, "fermi_level_above_the_conduction_band_bottom_eV": {"300 K": [-0.11, -0.05, 0.02, 0.16], "600 K": [-0.28, -0.16, -0.03, 0.14], "900 K": [-0.47, -0.29, -0.11, 0.11]}, "conductivity_mass_in_electron_masses": {"300 K": [1.7, 1.7, 1.7, 1.8], "600 K": [1.7, 1.7, 1.7, 1.7], "900 K": [1.7, 1.7, 1.7, 1.7]}, "seebeck_mass_in_electron_masses": {"300 K": [2.0, 2.0, 2.1, 2.7], "600 K": [2.4, 2.4, 2.5, 2.7], "900 K": [2.6, 2.6, 2.6, 2.8]}, "highest_power_factor_over_relaxation_time_1e10_W_per_m_K2_s": {"300 K": 10, "600 K": 31, "900 K": 55}, "doping_at_that_power_factor_per_cm3": {"300 K": 1e+21, "600 K": 1e+21, "900 K": 1e+21}, "seebeck_coefficient_at_that_power_factor_microvolt_per_K": {"300 K": -79, "600 K": -139, "900 K": -183}, "with_a_coefficient_of_at_least_100_microvolt_per_K": {"highest_power_factor_over_relaxation_time_1e10_W_per_m_K2_s": {"300 K": 9.6}, "doping_at_that_power_factor_per_cm3": {"300 K": 6e+20}, "seebeck_coefficient_at_that_power_factor_microvolt_per_K": {"300 K": -101}}, "gap_of_these_bands_eV": 4.43}, "structure": {"cell": {"a": 3.275, "b": 6.113, "c": 5.605, "beta": 86.41}, "sites": [["Ag", "2a", 0, 0, 0], ["C", "2e", 0.3186, 0.25, 0.4239], ["O", "2e", 0.4402, 0.25, 0.6191], ["N", "2e", 0.2045, 0.25, 0.2248]], "relaxed_in": "r²SCAN+rVV10", "starting_structure": "a measured one from the Crystallography Open Database"}, "ground_state": {"method": "r²SCAN+rVV10", "program": "dft", "energy_above_hull_meV_per_atom": 241, "magnetic_order": "none"}, "notes_on_the_results": {"notes": ["The bands are r²SCAN's, corrected by a fit to HSE06's own levels at 63 k-points. Near the edges the fit misses a point that is left out of it by about 2 meV, on average.", "The bands have a gap of 4.43 eV, against a gap of 3.34 eV in r²SCAN with spin–orbit coupling.", "Within 0.3 eV of their bottom, the conduction bands have minima at Γ (one valley) and at the zone-boundary point k = (0, 0.5, 0) (one valley, 0.15 eV higher). Here k is in the reciprocal axes of the conventional cell. Valleys with a barrier of under 15 meV between them count as one.", "The highest power factor is sought among the dopings of 10¹⁷ to 10²¹ per cm³ that give the coefficient the carriers' own sign, and leave the Fermi level within 0.5 eV of the gap. At 300, 600 and 900 K it is still rising at one of those limits. At 300 K its coefficient is under 100 μV/K in size, so the carriers' own conduction of heat would leave a poor thermoelectric.", "The remaining notes are on the crystal's structure and ground state.", "Its volume ends 6% smaller than in the measured structure from which it began. The calculation leaves out thermal and zero-point expansion.", "Learned potentials relaxed some other structures of this formula and put them higher, and DFT didn't calculate them, so one may still be lower."]}, "run_times": {"this_property": ["r²SCAN single point, 2 runs (8 atoms): 3 s (84 k-points) and 11 s (330 k-points) on 4 vCPUs (AMD EPYC).", "r²SCAN single point with band energies, 2 runs (8 atoms, 84 k-points): 7 s (bands at 21 k-points) and 13 s (bands at 175 k-points) on 4 vCPUs (AMD EPYC).", "r²SCAN+SOC single point with band energies, 4 runs (8 atoms, 84 k-points): from 9 s (bands at 20 k-points) to 17 s (bands at 150 k-points) on 16 vCPUs (AMD EPYC), summing to 51 s.", "r²SCAN+SOC single point with band energies (8 atoms, 84 k-points, bands at 7 k-points): 14 s on 4 vCPUs (AMD EPYC).", "Gaussian-process model of a hybrid's correction to the bands, 3 runs: 1 s each on 4 vCPUs (AMD EPYC), summing to 3 s.", "HSE06+SOC single point with band energies, 2 runs (8 atoms, 54 k-points, light settings): 40 s (bands at 19 k-points) and 46 s (bands at 24 k-points) on 16 vCPUs (AMD EPYC).", "BoltzTraP2, band interpolation and Boltzmann transport (8 atoms, 5 bands, 358 irreducible k-points): 4 s on 4 vCPUs (AMD EPYC).", "BoltzTraP2, band interpolation and search for valleys (8 atoms, 5 bands, 358 irreducible k-points): 2 s on 4 vCPUs (AMD EPYC).", "Together these used 40 vCPU-minutes."]}}